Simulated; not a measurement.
{"formula": "CoRhSe4", "space_group": "P2/m", "property": "orbital make-up of the electronic states", "method": {"name": "r²SCAN+rVV10, with Löwdin's projections of the states", "program": "our DFT code", "known_error": "In our tests on 61 crystals, our DFT code and VASP agreed within 0.05 eV on a centre and 1 point on a share nine times in ten, but another choice of orbitals often changes a share by 10 to 60% of itself, and typically moves a centre by 0.1 eV, or by 0.3 for an early metal's d and 0.7 for a metal's p."}, "notes": ["Our DFT code projects the states on free atoms' orbitals, made orthogonal by Löwdin's method, and our own script averages over energy, so counts and shares are approximate.", "A shell's centre is the mean energy of the middle 80% of its filled states, over all its element's atoms, and its marks are the means around their 10% and 90% points. Its count includes its share of the bonds, so a formally empty shell has one too.", "Energies are from the Fermi level, and states are counted down to −12 eV, or −17 for Se 4p. A shell may have gaps between its marks, so its centre is a mean and needn't be a level. Weight in a distant band can pull a mark far out, and the centre too.", "Densities of states are of both spins, and are converged to about 5%, except beside narrow peaks and in dips. Those at the Fermi level are averaged over about 0.1 eV, so beside a steep edge they take in its tail.", "The rest of the states lies in shells that aren't named, such as most elements' outer s, or in no orbital, as between the atoms. Most metals' empty p shells aren't projected on, so their neighbours' counts and shares take in part of that weight.", "These states are calculated without spin–orbit coupling, which would split Se 4p."], "structure": {"cell": {"a": 5.082, "b": 3.536, "c": 6.183, "beta": 90.04}, "sites": [["Co", "1a", 0, 0, 0], ["Rh", "1f", 0, 0.5, 0.5], ["Se", "2m", 0.2577, 0, 0.3194], ["Se", "2n", 0.2454, 0.5, 0.844]], "relaxed_in": "r²SCAN+rVV10", "starting_structure": "a calculated one from the Alexandria database"}, "values": {"filled_shells": {"Co 3d": {"electrons_per_atom": 7.7, "centre_eV": -1.65, "lower_mark_eV": -3.8, "upper_mark_eV": -0.5}, "Rh 4d": {"electrons_per_atom": 7.9, "centre_eV": -2.62, "lower_mark_eV": -5.0, "upper_mark_eV": -0.8}, "Se 4p": {"electrons_per_atom": 4.2, "centre_eV": -3.39, "lower_mark_eV": -5.7, "upper_mark_eV": -0.7}}, "states_at_the_fermi_level_per_eV_per_atom": 0.67, "mean_states_per_eV_per_atom_in_ranges_from_the_fermi_level": {"−1.5 to 0 eV": 1.22, "−0.3 to 0 eV": 0.73, "0 to 0.3 eV": 0.52, "0 to 1.5 eV": 0.29}, "shares_at_the_fermi_level_percent": {"Se 4p": 63, "Co 3d": 20, "Rh 4d": 14, "the rest": 3}, "states_at_the_fermi_level_per_eV_per_atom_of_its_element": {"Co 3d": 0.8, "Rh 4d": 0.55, "Se 4p": 0.63}}, "ground_state": {"method": "r²SCAN+rVV10", "program": "our DFT code", "energy_above_hull_meV_per_atom": 74, "magnetic_order": "none"}, "notes_on_the_results": {"notes": ["Within 1.5 eV of the Fermi level the density of states, per eV and atom and averaged over about 0.1 eV, is highest (1.96) at −1.20 eV. It stays above half of that from −1.48 to −0.48 eV. Within 1.5 eV of the Fermi level it is lowest (0.085) at +1.10 eV.", "The remaining notes are on the crystal's structure and ground state.", "Another structure of this formula, one built by analogy with a form of CoRhS₄, in space group P2_1/c, lies 74 meV per atom below the crystal."]}, "run_times": {"this_property": ["Our DFT code, r²SCAN+rVV10 single point with density of states (6 atoms, 420 k-points, 2,717-point k-mesh for the density of states): 23 s on 16 vCPUs (AMD EPYC)."]}}